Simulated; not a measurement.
{"material": "amorphous Zn₇₅Hf₂₅ oxide", "family": "amorphous oxide semiconductors", "design": {"base": "Zn", "second": "Hf", "second_percent": 25, "third": null, "third_percent": 0, "fourth": null, "fourth_percent": 0}, "nominal_atomic_percent": {"Hf": 11.11, "O": 55.56, "Zn": 33.33}, "method": "One cell of this glass, which learned potentials quenched from the melt and DFT then relaxed. One cell's values scatter about the glass's. Springs kept the hot anions from pairing. So fast a quench leaves more disorder than a real glass has, and the composition may really crystallise or unmix. VASP then calculated the cells in r²SCAN+rVV10 at one k-point, without spin. A cell counts as relaxed if no force is over 0.15 eV/Å. A learned potential proposes how the ions follow a strain or a field, and directions in which it slides are pinned. That can leave one cell's modulus a fifth too high. The moduli are Voigt's averages, an upper bound. Neighbours are counted within 1.32 times the cation's usual distance to its three nearest anions, and their means are over the cations. The mean bond length averages each kind of bond's median. The formation energy is from the elements' crystals and molecules, whose runs had their own cutoff and k-meshes, with no correction. The electrons' responses are plain r²SCAN's. The spectrum is of independent electrons on a finer mesh, with the empty bands raised by HSE06's shift. Tauc's line is fitted where α is 30,000 to 200,000 per cm, and no gap is given where it ends well below the cells' lowest transitions. The index is at 633 nm, from ε∞ in a finite field, with that spectrum's dispersion.", "check_against_measurements": {"summary": "Against measurements on dense films and bulk glasses of oxides and oxynitrides, this method's mean error, and its root-mean-square error in a change, were: density 1% low and 5% (45 cases); Young's modulus 18% low and 21% (29 cases); index 1% high and 3% (34 cases); dielectric constant κ 3% low and 37% (76 cases); Tauc gap 13% low and 23% (31 cases, and 1 with no value). Over amorphous materials of all sorts, they were 1% high and 2% for 50 bond lengths, and 1% high and 13% for 53 coordination numbers. No formation energy or thermal conductivity was compared.", "properties": {"density": {"bar": "met", "least_change_taken_as_resolved": "12%"}, "Young's modulus": {"bar": "missed, with an error in a change of 21% (23% among films), against a bar of 11% and 64% for predicting no change", "least_change_taken_as_resolved": "26%"}, "refractive index": {"bar": "missed, with an error in a change of 4.1% among films, against a bar of 3.5% and 19% for predicting no change", "least_change_taken_as_resolved": "7%"}, "dielectric constant κ": {"bar": "missed, with an error in a change of 37% (45% among films), against a bar of 15% and 90% for predicting no change", "least_change_taken_as_resolved": "57%"}, "mean bond length": {"bar": "missed, with an error in a change of 2.7% among films, against a bar of 2% and 22% for predicting no change", "least_change_taken_as_resolved": "4%"}, "mean coordination number": {"bar": "missed, with an error in a change of 13% (15% among films), against a bar of 10% and 69% for predicting no change", "least_change_taken_as_resolved": "17%"}}}, "atoms_in_the_cell": {"Hf": 11, "O": 55, "Zn": 33}, "density_g_per_cm3": 6.867, "youngs_modulus_gpa": 105.535, "mean_coordination": 4.614, "mean_bond_length_angstrom": 2.026, "formation_energy_ev_per_atom": -2.251, "bulk_modulus_gpa": 105.894, "shear_modulus_gpa": 39.559, "failures": [], "structure_from_the_learned_potential": {"cubic_cell_side_angstrom": 10.678, "positions_angstrom": {"Hf": [[2.251, 1.239, 6.152], [8.004, 6.961, 6.197], [3.396, 4.257, 8.085], [8.485, 1.211, 6.364], [10.66, 3.744, 6.117], [3.708, 1.872, 0.245], [7.786, 9.26, 8.843], [8.134, 4.284, 7.94], [5.593, 1.531, 8.211], [7.417, 9.667, 3.543], [5.637, 9.598, 6.274]], "O": [[9.753, 8.07, 6.415], [6.944, 5.199, 6.629], [0.36, 3.985, 1.138], [3.693, 1.069, 9.073], [3.386, 2.335, 4.925], [3.106, 5.37, 6.509], [8.689, 0.261, 4.62], [7.642, 4.707, 9.833], [8.728, 6.29, 8.119], [3.841, 0.027, 6.579], [1.299, 6.23, 9.009], [6.147, 5.513, 1.516], [6.638, 7.961, 7.49], [1.798, 2.99, 7.195], [1.12, 4.146, 4.508], [7.948, 10.552, 10.43], [5.776, 2.095, 10.155], [6.241, 3.131, 3.829], [10.553, 1.298, 9.993], [1.302, 10.472, 7.9], [7.185, 6.299, 4.291], [9.698, 5.547, 5.709], [2.801, 8.855, 2.815], [0.581, 6.697, 3.079], [8.629, 3.209, 6.008], [5.46, 10.459, 4.245], [7.263, 8.763, 5.311], [4.56, 5.496, 9.191], [8.83, 4.161, 3.13], [8.871, 10.511, 7.701], [10.124, 3.808, 8.147], [3.904, 5.7, 3.642], [5.964, 10.201, 8.299], [8.189, 2.691, 0.779], [1.456, 10.467, 4.948], [1.634, 7.886, 5.923], [2.179, 1.19, 1.231], [4.439, 3.525, 1.226], [6.449, 1.015, 6.251], [5.881, 8.358, 2.737], [3.538, 8.168, 8.667], [0.963, 8.86, 0.419], [8.819, 8.785, 2.399], [2.726, 6.315, 0.801], [2.458, 3.442, 9.821], [9.112, 6.286, 1.047], [7.402, 0.639, 2.342], [4.408, 8.112, 5.575], [4.614, 0.238, 1.113], [6.718, 7.847, 10.124], [4.764, 3.103, 7.379], [0.001, 1.689, 5.841], [9.586, 8.477, 9.37], [7.624, 2.249, 8.257], [10.575, 0.519, 2.235]], "Zn": [[0.072, 4.733, 3.0], [7.84, 2.497, 2.721], [10.34, 7.752, 1.619], [7.943, 5.87, 2.575], [2.741, 8.968, 4.75], [6.398, 0.603, 0.673], [8.307, 6.632, 10.0], [6.464, 3.727, 0.324], [6.26, 7.442, 1.189], [5.317, 6.999, 4.21], [9.053, 10.464, 1.363], [0.424, 9.408, 6.552], [0.252, 6.883, 5.03], [7.438, 4.331, 4.864], [8.648, 1.685, 9.81], [5.34, 7.209, 8.788], [10.547, 0.571, 4.126], [0.846, 2.543, 8.894], [3.182, 10.031, 8.413], [1.642, 10.101, 1.782], [3.023, 4.326, 4.842], [1.429, 5.021, 10.565], [5.087, 4.347, 2.874], [0.19, 10.021, 9.533], [2.195, 7.645, 10.088], [9.175, 4.332, 0.655], [2.522, 6.84, 2.665], [3.091, 7.211, 6.965], [10.495, 7.083, 8.153], [4.298, 5.304, 0.41], [4.488, 9.814, 2.638], [0.476, 2.05, 1.124], [5.225, 1.696, 4.72]]}}, "structure_relaxed_by_dft": {"cubic_cell_side_angstrom": 10.654, "positions_angstrom": {"Hf": [[2.238, 1.225, 6.173], [7.979, 6.946, 6.152], [3.371, 4.266, 8.07], [8.467, 1.222, 6.344], [10.64, 3.74, 6.106], [3.699, 1.874, 0.238], [7.817, 9.216, 8.786], [8.109, 4.278, 7.92], [5.549, 1.515, 8.153], [7.379, 9.647, 3.517], [5.629, 9.565, 6.258]], "O": [[9.701, 8.06, 6.388], [6.918, 5.186, 6.596], [0.359, 3.989, 1.145], [3.654, 1.088, 9.03], [3.36, 2.311, 4.919], [3.026, 5.358, 6.488], [8.625, 0.325, 4.565], [7.634, 4.679, 9.829], [8.688, 6.284, 8.094], [3.867, 0.048, 6.605], [1.327, 6.193, 8.98], [6.148, 5.54, 1.514], [6.62, 7.932, 7.451], [1.793, 2.991, 7.186], [1.104, 4.088, 4.477], [7.959, 10.499, 10.366], [5.762, 2.04, 10.106], [6.219, 3.113, 3.809], [10.525, 1.294, 9.994], [1.312, 10.475, 7.895], [7.168, 6.308, 4.271], [9.688, 5.541, 5.718], [2.776, 8.825, 2.838], [0.569, 6.692, 3.091], [8.617, 3.216, 5.992], [5.43, 10.416, 4.242], [7.281, 8.776, 5.304], [4.561, 5.486, 9.174], [8.783, 4.142, 3.142], [8.908, 10.479, 7.649], [10.1, 3.802, 8.138], [3.888, 5.668, 3.629], [6.002, 10.176, 8.27], [8.189, 2.669, 0.787], [1.448, 10.451, 4.955], [1.602, 7.897, 5.974], [2.208, 1.231, 1.316], [4.495, 3.521, 1.178], [6.43, 1.01, 6.222], [5.846, 8.34, 2.738], [3.548, 8.143, 8.679], [0.976, 8.858, 0.437], [8.783, 8.763, 2.371], [2.728, 6.302, 0.809], [2.459, 3.421, 9.807], [9.116, 6.267, 1.049], [7.338, 0.612, 2.287], [4.383, 8.084, 5.581], [4.563, 0.166, 1.04], [6.741, 7.843, 10.083], [4.752, 3.13, 7.358], [10.651, 1.674, 5.868], [9.617, 8.441, 9.335], [7.603, 2.233, 8.217], [10.541, 0.522, 2.232]], "Zn": [[0.048, 4.725, 3.002], [7.815, 2.452, 2.718], [10.325, 7.751, 1.609], [7.935, 5.865, 2.566], [2.714, 8.946, 4.769], [6.355, 0.494, 0.597], [8.306, 6.606, 9.983], [6.45, 3.673, 0.31], [6.286, 7.476, 1.177], [5.283, 6.982, 4.195], [9.026, 10.458, 1.342], [0.361, 9.425, 6.576], [0.25, 6.903, 5.029], [7.407, 4.313, 4.841], [8.612, 1.683, 9.786], [5.355, 7.185, 8.758], [10.516, 0.599, 4.125], [0.839, 2.527, 8.885], [3.183, 9.994, 8.417], [1.652, 10.104, 1.807], [3.004, 4.298, 4.82], [1.454, 5.0, 10.562], [5.09, 4.341, 2.85], [0.2, 10.012, 9.53], [2.187, 7.633, 10.074], [9.157, 4.315, 0.641], [2.51, 6.82, 2.669], [3.066, 7.195, 6.985], [10.488, 7.024, 8.12], [4.349, 5.359, 0.436], [4.452, 9.801, 2.625], [0.485, 2.058, 1.144], [5.201, 1.689, 4.701]]}}, "run_times": ["melt and quench on the learned potential PET-MAD-S 1.6 (with VASP's single points, to correct its pressure), 3 runs (99 atoms): 2,406 to 2,497 s each on 16 vCPUs (AMD EPYC, Intel Xeon).", "r²SCAN+rVV10 relaxation in VASP, 6 runs (99 atoms): 734 to 2,213 s each on 16 vCPUs (AMD EPYC, Intel Xeon).", "r²SCAN response to a field in VASP, 4 runs (99 atoms): 1,630 to 2,571 s each on 16 vCPUs (AMD EPYC).", "r²SCAN+rVV10 force constants in VASP, 4 runs (99 atoms): 1,437 to 1,540 s each on 16 vCPUs (AMD EPYC).", "r²SCAN+rVV10 elastic constants in VASP, 6 runs (99 atoms): 1,589 to 2,805 s each on 16 vCPUs (AMD EPYC, Intel Xeon).", "HSE06 levels in VASP, 4 runs (99 atoms): 147 to 275 s each on 16 vCPUs (AMD EPYC).", "r²SCAN optical spectrum in VASP, 4 runs (99 atoms): 1,255 to 2,433 s each on 16 vCPUs (AMD EPYC, Intel Xeon).", "melt and quench on the learned potential PET-MAD-S 1.6, 3 runs (99 atoms): 2,186 to 2,380 s each on 16 vCPUs (AMD EPYC, Intel Xeon)."]}